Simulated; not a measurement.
{"material": "amorphous SiO₂/largely crystalline HfO₂ with an oxide layer of 50% Ba and 50% Li", "family": "dipole layers between amorphous silica and largely crystalline hafnia", "design": {"dopant": "Li", "codopant": "Ba", "share": 50}, "added_cations_1e14_per_cm2": {"Ba": 3.63, "Li": 3.63}, "method": "Learned potentials made this structure. NEP89 quenched the two films, and PET-MAD relaxed them, and then, with every mass set to 25 u, melted the middle of the stack at 5000 K, held it at 3200 K for 4.5 ps, cooled it to 1400 K in 9 ps and then to 100 K, and relaxed it. r²SCAN at 500 eV (PAW, Γ point, dipole correction) then relaxed it for up to 12 steps, towards 0.12 eV/Å. Atoms tagged 0 stayed where the potentials put them, and those tagged 2 moved as one body. The undoped stacks' and crystalline oxides' values were calculated beforehand in the DFT code, with the same PAW files. A threshold shift is the vacuum step of a blank, which is the same stack with a layer of HfO₂, less this stack's.", "check_against_measurements": "This method missed its check: for six elements, differences between mean shifts were 0.32 V off, where 0.25 was allowed and predicting no change gives 0.44. That supports a large change's direction, and not its size. The other quantities are unchecked. No measured shift was compared for Ba. No measured shift was compared for Li.", "limits": "There is no silicon channel, gate metal or fixed charge, and the layer was put at the interface by hand. The potentials have no explicit long-range electrostatics. PET-MAD's energies favour large dipoles more than r²SCAN's do, so it probably exaggerates differences between layers. The slab's free faces can set its gap. The melt's height is fixed by an assumed volume for each oxide, which the added thickness mostly repeats.", "note": "This is one small glass. Its step scatters from glass to glass by 0.6 to 1.2 V, depending on the layer, so only the mean of many is a prediction. A state's shares are as the DFT code divides it among the atoms, and another division would give other shares.", "zero_of_the_shifts": "The blank only adds HfO₂ to HfO₂, which should shift nothing, yet its vacuum step lies 0.26 ± 0.05 V from that of the stack with no layer, for an unknown cause. So the zero of these shifts is unsure by about that much, and those from the blank were mostly more negative than the measured ones.", "threshold_shift_of_all_cells_V": {"mean": -1.158, "standard_error": 0.077, "cells": 126, "mean_from_the_stack_with_no_layer": -0.893}, "r2SCAN": {"vacuum_step_hafnia_less_silica_eV": 0.856, "slab_gap_eV": 3.295, "highest_filled_state_shares": {"O": 0.95, "Si": 0.0, "Hf": 0.04, "Li": 0.0, "Ba": 0.0}, "lowest_empty_state_shares": {"O": 0.66, "Si": 0.3, "Hf": 0.0, "Li": 0.02, "Ba": 0.01}, "threshold_shift_V": -2.647, "largest_force_left_eV_per_angstrom": 0.104, "dopants": {"Ba": {"effective_coordination_number": 5.07, "oxygen_bond_angstrom": 2.644, "share_of_its_oxygens_on_Si": 0.63, "share_of_its_oxygens_on_Hf": 0.42}, "Li": {"effective_coordination_number": 3.16, "oxygen_bond_angstrom": 1.943, "share_of_its_oxygens_on_Si": 0.71, "share_of_its_oxygens_on_Hf": 0.29}}, "Si_O_Si_bridges": 43, "oxygens_on_one_Si": 9, "O_O_bonds": 0}, "structure_from_the_learned_potentials": {"cell_angstrom": [10.5, 10.5, 29.0], "elements": "O O Si O Si O Si O O O O Si O Si O O Si O O O O O O Si O O O O Si O O O Si Si Si O O Si O O Si O Si O O Si Si O O Si O Si Si O Si Si O O O O O O O O O O O Si O O Si Si Hf O O Hf O Hf Hf O O O O O O Hf O Hf O O O O O Hf Hf O Hf Hf O O Hf Hf O O Hf Hf Hf O O Hf O Hf O O O O O O Hf Hf O O O Hf O Hf O O O O O O O O O O O O Hf O O O Hf Hf Li Li O Ba Ba Ba O Li O O O O Ba Li", "tags": "11100011000100101010111111001111011110100100110001010000101110011011010122222211221222221121222212211121121121211122221212121121112111112112112111111111111111", "positions_angstrom": [[9.065, 4.784, 9.789], [1.262, 4.522, 9.381], [7.078, 6.382, 13.89], [10.055, 2.446, 9.226], [4.059, 4.326, 6.276], [10.076, 6.903, 8.067], [3.992, 10.299, 14.247], [8.637, 1.486, 13.16], [9.13, 8.247, 6.189], [6.52, 6.773, 8.03], [8.006, 0.011, 6.121], [4.888, 6.442, 10.686], [5.602, 4.932, 6.21], [1.937, 6.441, 5.968], [9.743, 7.027, 12.206], [5.473, 0.71, 6.858], [4.29, 7.288, 13.748], [7.048, 4.171, 8.262], [4.603, 8.889, 13.714], [9.766, 10.467, 7.974], [8.77, 0.642, 10.508], [5.4, 7.777, 9.97], [5.118, 1.048, 10.015], [3.655, 1.468, 9.727], [3.651, 5.632, 10.032], [7.154, 7.303, 12.547], [3.003, 5.303, 5.43], [2.064, 6.485, 7.593], [9.236, 0.459, 12.126], [5.569, 6.601, 14.53], [3.306, 3.048, 9.985], [2.862, 6.826, 14.25], [3.913, 1.186, 6.702], [8.495, 7.898, 11.789], [7.538, 4.357, 9.782], [4.959, 3.394, 12.293], [4.672, 1.186, 13.612], [9.46, 9.825, 6.484], [6.235, 5.294, 10.7], [7.665, 1.368, 8.315], [1.809, 9.397, 6.225], [8.009, 7.886, 10.159], [6.841, 5.403, 7.207], [6.835, 9.361, 8.234], [8.722, 9.425, 12.322], [10.421, 3.808, 10.103], [6.793, 7.977, 9.089], [0.389, 10.054, 5.7], [3.007, 0.001, 5.992], [3.917, 2.655, 13.374], [3.948, 2.685, 5.983], [2.896, 4.402, 9.224], [1.074, 7.456, 8.428], [0.328, 6.162, 5.663], [9.141, 1.09, 8.99], [9.542, 6.713, 6.541], [7.073, 4.784, 13.248], [3.537, 4.511, 7.756], [2.469, 2.299, 12.687], [7.254, 3.216, 10.935], [8.114, 6.722, 15.025], [3.166, 1.264, 8.148], [1.465, 8.93, 7.788], [0.137, 3.785, 11.658], [1.392, 7.704, 9.952], [2.218, 7.992, 5.463], [0.393, 0.527, 12.121], [6.333, 4.104, 11.997], [8.254, 5.712, 6.427], [2.568, 0.564, 10.7], [6.946, 0.243, 7.364], [1.97, 0.798, 12.243], [9.79, 8.76, 23.133], [2.786, 2.262, 21.564], [8.035, 4.666, 23.56], [8.038, 0.852, 22.045], [9.784, 2.265, 21.561], [4.537, 0.852, 22.048], [4.524, 5.023, 18.392], [7.984, 1.067, 19.902], [2.786, 7.51, 21.548], [1.038, 9.904, 23.565], [8.092, 8.869, 19.765], [8.041, 9.909, 23.566], [9.788, 4.983, 21.745], [6.288, 8.761, 23.137], [6.286, 10.237, 21.755], [1.039, 6.098, 22.028], [5.992, 3.685, 17.809], [7.983, 3.54, 19.417], [4.534, 9.908, 23.57], [6.672, 8.875, 17.632], [9.793, 7.511, 21.545], [2.788, 3.516, 23.146], [6.287, 3.519, 23.141], [8.035, 2.223, 23.517], [2.785, 2.49, 19.441], [9.786, 3.517, 23.143], [9.789, 10.237, 21.749], [4.59, 8.828, 19.308], [4.339, 10.333, 17.957], [8.076, 4.835, 17.809], [4.539, 2.221, 23.521], [3.835, 3.549, 14.66], [6.383, 7.653, 19.343], [1.038, 0.851, 22.043], [9.794, 2.489, 19.394], [1.025, 6.324, 19.766], [1.038, 7.462, 23.503], [9.775, 7.581, 19.4], [1.038, 4.66, 23.561], [1.082, 4.976, 17.986], [6.274, 6.22, 17.846], [7.994, 4.06, 16.034], [6.288, 4.984, 21.74], [8.04, 7.468, 23.499], [6.283, 2.263, 21.561], [2.789, 4.981, 21.747], [2.778, 7.712, 19.358], [8.038, 6.101, 22.026], [2.902, 6.331, 17.904], [4.539, 4.665, 23.562], [8.044, 6.35, 19.855], [2.787, 8.759, 23.136], [1.008, 1.08, 19.937], [8.072, 10.222, 18.327], [1.033, 2.218, 23.518], [4.58, 6.379, 19.915], [2.577, 9.085, 17.781], [4.518, 1.054, 19.784], [6.29, 7.514, 21.547], [2.675, 1.061, 17.971], [4.523, 3.621, 19.855], [9.763, 1.011, 17.955], [1.003, 8.843, 19.761], [2.904, 3.84, 17.861], [4.541, 7.467, 23.499], [9.916, 3.756, 17.817], [6.228, 2.389, 19.414], [2.788, 10.235, 21.752], [9.711, 6.293, 17.802], [9.831, 9.022, 17.779], [4.538, 6.1, 22.026], [0.983, 10.279, 18.385], [6.792, 1.27, 10.459], [6.668, 7.421, 16.352], [6.297, 0.947, 17.87], [9.885, 3.48, 14.467], [0.059, 7.44, 15.552], [6.185, 2.404, 15.639], [1.004, 5.114, 15.956], [1.898, 9.512, 9.695], [4.238, 10.421, 15.833], [1.068, 3.573, 19.627], [4.417, 6.685, 12.186], [2.511, 10.333, 13.465], [1.476, 6.137, 11.952], [2.774, 5.066, 15.307]]}, "structure_after_r2SCAN": {"cell_angstrom": [10.5, 10.5, 29.0], "elements": "O O Si O Si O Si O O O O Si O Si O O Si O O O O O O Si O O O O Si O O O Si Si Si O O Si O O Si O Si O O Si Si O O Si O Si Si O Si Si O O O O O O O O O O O Si O O Si Si Hf O O Hf O Hf Hf O O O O O O Hf O Hf O O O O O Hf Hf O Hf Hf O O Hf Hf O O Hf Hf Hf O O Hf O Hf O O O O O O Hf Hf O O O Hf O Hf O O O O O O O O O O O O Hf O O O Hf Hf Li Li O Ba Ba Ba O Li O O O O Ba Li", "tags": "11100011000100101010111111001111011110100100110001010000101110011011010122222211221222221121222212211121121121211122221212121121112111112112112111111111111111", "positions_angstrom": [[9.056, 4.768, 9.793], [1.226, 4.53, 9.333], [7.033, 6.363, 13.733], [10.055, 2.446, 9.226], [4.059, 4.326, 6.276], [10.076, 6.903, 8.067], [3.986, 10.176, 13.945], [8.383, 1.254, 13.077], [9.13, 8.247, 6.189], [6.52, 6.773, 8.03], [8.006, 0.011, 6.121], [4.875, 6.41, 10.593], [5.602, 4.932, 6.21], [1.937, 6.441, 5.968], [9.716, 6.809, 12.088], [5.473, 0.71, 6.858], [4.267, 7.276, 13.562], [7.048, 4.171, 8.262], [4.518, 8.838, 13.187], [9.766, 10.467, 7.974], [8.757, 0.579, 10.471], [5.394, 7.782, 9.953], [5.081, 1.044, 10.015], [3.625, 1.485, 9.725], [3.607, 5.665, 9.94], [7.15, 7.309, 12.41], [3.003, 5.303, 5.43], [2.064, 6.485, 7.593], [9.197, 0.361, 12.07], [5.545, 6.692, 14.395], [3.262, 3.064, 9.959], [2.847, 6.846, 14.101], [3.913, 1.186, 6.702], [8.548, 7.784, 11.694], [7.532, 4.34, 9.775], [4.868, 3.348, 12.134], [4.629, 1.102, 13.37], [9.46, 9.825, 6.484], [6.198, 5.26, 10.58], [7.665, 1.368, 8.315], [1.809, 9.397, 6.225], [8.052, 7.859, 10.08], [6.841, 5.403, 7.207], [6.835, 9.361, 8.234], [8.934, 9.275, 12.223], [10.411, 3.801, 10.088], [6.793, 7.977, 9.089], [0.389, 10.054, 5.7], [3.007, 0.001, 5.992], [3.944, 2.621, 13.328], [3.948, 2.685, 5.983], [2.855, 4.41, 9.196], [1.074, 7.456, 8.428], [0.328, 6.162, 5.663], [9.141, 1.09, 8.99], [9.542, 6.713, 6.541], [6.934, 4.805, 13.115], [3.537, 4.511, 7.756], [2.437, 2.328, 12.723], [7.217, 3.189, 10.898], [8.061, 6.646, 14.871], [3.166, 1.264, 8.148], [1.465, 8.93, 7.788], [0.176, 3.702, 11.622], [1.388, 7.685, 9.954], [2.218, 7.992, 5.463], [0.319, 0.673, 12.159], [6.236, 4.081, 11.902], [8.254, 5.712, 6.427], [2.492, 0.623, 10.668], [6.946, 0.243, 7.364], [1.913, 0.861, 12.212], [9.878, 8.066, 22.62], [2.874, 1.569, 21.051], [8.123, 3.973, 23.047], [8.127, 0.158, 21.532], [9.873, 1.571, 21.048], [4.625, 0.158, 21.535], [4.622, 4.372, 17.858], [8.112, 0.413, 19.399], [2.875, 6.816, 21.035], [1.126, 9.21, 23.052], [8.143, 8.212, 19.214], [8.129, 9.215, 23.053], [9.877, 4.289, 21.232], [6.377, 8.067, 22.624], [6.375, 9.543, 21.243], [1.128, 5.404, 21.515], [6.185, 3.15, 17.341], [8.129, 2.908, 18.939], [4.623, 9.214, 23.058], [6.484, 8.444, 17.274], [9.881, 6.817, 21.032], [2.877, 2.822, 22.633], [6.376, 2.825, 22.628], [8.124, 1.529, 23.004], [2.868, 1.848, 18.941], [9.875, 2.823, 22.63], [9.878, 9.543, 21.236], [4.619, 8.18, 18.969], [4.526, 9.68, 17.564], [8.154, 4.319, 17.406], [4.628, 1.527, 23.008], [4.064, 3.488, 14.617], [6.405, 7.038, 18.911], [1.126, 0.158, 21.53], [9.909, 1.855, 18.886], [1.146, 5.676, 19.258], [1.126, 6.768, 22.991], [9.843, 6.984, 18.923], [1.127, 3.967, 23.048], [1.175, 4.383, 17.562], [6.35, 5.689, 17.374], [8.14, 3.744, 15.55], [6.376, 4.29, 21.227], [8.129, 6.774, 22.986], [6.372, 1.569, 21.048], [2.878, 4.287, 21.234], [2.868, 7.063, 18.85], [8.127, 5.407, 21.513], [3.046, 5.729, 17.326], [4.628, 3.971, 23.049], [8.119, 5.69, 19.345], [2.876, 8.065, 22.623], [1.075, 0.425, 19.425], [8.143, 9.641, 17.837], [1.122, 1.524, 23.005], [4.645, 5.691, 19.399], [2.729, 8.472, 17.299], [4.658, 0.398, 19.268], [6.378, 6.82, 21.034], [2.758, 0.441, 17.496], [4.629, 2.954, 19.31], [9.858, 0.414, 17.399], [1.096, 8.192, 19.227], [2.951, 3.23, 17.408], [4.63, 6.773, 22.986], [10.041, 3.149, 17.284], [6.361, 1.801, 18.92], [2.876, 9.541, 21.239], [9.814, 5.706, 17.36], [9.888, 8.433, 17.299], [4.627, 5.406, 21.513], [1.106, 9.656, 17.878], [6.739, 1.227, 10.585], [6.576, 7.029, 16.073], [6.49, 0.447, 17.356], [10.22, 2.874, 14.517], [0.048, 6.991, 15.204], [6.55, 1.867, 15.161], [1.127, 4.701, 15.527], [1.915, 9.472, 9.749], [4.382, 10.073, 15.471], [1.146, 2.936, 19.16], [4.442, 6.486, 12.107], [2.434, 10.31, 13.352], [1.502, 5.975, 11.958], [2.941, 5.085, 15.256]]}, "run_times": ["melt and quench of 2 cells with the learned potential PET-MAD, 64 runs (158 atoms): 1,966 to 4,964 s each on 4 vCPUs (AMD EPYC, Intel Xeon).", "r²SCAN relaxation, 126 runs (158 atoms): 101 to 1,729 s each on 16 vCPUs (AMD EPYC, Intel Xeon).", "HSE06 single point, 4 runs (158 atoms): 410 to 620 s each on 16 vCPUs (AMD EPYC)."]}